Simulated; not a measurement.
{"formula": "Zr5CuSn3", "space_group": "P6_3/mcm", "property": "orbital make-up of the electronic states", "method": {"name": "r²SCAN, with Löwdin's projections of the states", "program": "our DFT code", "known_error": "In our tests on 61 crystals, our DFT code and VASP agreed within 0.05 eV on a centre and 1 point on a share nine times in ten, but another choice of orbitals often changes a share by 10 to 60% of itself, and typically moves a centre by 0.1 eV, or by 0.3 for an early metal's d and 0.7 for a metal's p."}, "notes": ["Our DFT code projects the states on free atoms' orbitals, made orthogonal by Löwdin's method, and our own script averages over energy, so counts and shares are approximate.", "A shell's centre is the mean energy of the middle 80% of its filled states, over all its element's atoms, and its marks are the means around their 10% and 90% points. Its count includes its share of the bonds, so a formally empty shell has one too.", "Energies are from the Fermi level, and states are counted down to −12 eV, or −17 for Zr 4d, Sn 5s and Sn 5p. A shell may have gaps between its marks, so its centre is a mean and needn't be a level. Weight in a distant band can pull a mark far out, and the centre too.", "Densities of states are of both spins, and are converged to about 5%, except beside narrow peaks and in dips. Those at the Fermi level are averaged over about 0.1 eV, so beside a steep edge they take in its tail.", "The rest of the states lies in shells that aren't named, such as most elements' outer s, or in no orbital, as between the atoms. Most metals' empty p shells aren't projected on, so their neighbours' counts and shares take in part of that weight.", "These states are calculated without spin–orbit coupling, which would split Sn 5p."], "structure": {"cell": {"a": 8.651, "c": 5.869}, "sites": [["Zr", "4d", "1/3", "2/3", 0], ["Zr", "6g", 0.2616, 0, 0.25], ["Cu", "2b", 0, 0, 0], ["Sn", "6g", 0.6136, 0, 0.25]], "relaxed_in": "r²SCAN", "starting_structure": "a calculated one from the Materials Project"}, "values": {"filled_shells": {"Zr 4d": {"electrons_per_atom": 3.2, "centre_eV": -1.66, "lower_mark_eV": -4.8, "upper_mark_eV": -0.2}, "Cu 3d": {"electrons_per_atom": 9.6, "centre_eV": -3.3, "lower_mark_eV": -3.8, "upper_mark_eV": -2.2}, "Sn 5s": {"electrons_per_atom": 1.3, "centre_eV": -7.76, "lower_mark_eV": -8.8, "upper_mark_eV": -5.0}, "Sn 5p": {"electrons_per_atom": 3.0, "centre_eV": -2.53, "lower_mark_eV": -4.6, "upper_mark_eV": -1.0}}, "states_at_the_fermi_level_per_eV_per_atom": 0.75, "mean_states_per_eV_per_atom_in_ranges_from_the_fermi_level": {"−1.5 to 0 eV": 0.86, "−0.3 to 0 eV": 0.82, "0 to 0.3 eV": 0.69, "0 to 1.5 eV": 0.51}, "shares_at_the_fermi_level_percent": {"Zr 4d": 85, "Sn 5p": 5, "Cu 3d": 2, "Sn 5s": 1, "the rest": 7}, "states_at_the_fermi_level_per_eV_per_atom_of_its_element": {"Zr 4d": 1.15, "Cu 3d": 0.11, "Sn 5s": 0.012, "Sn 5p": 0.11}}, "ground_state": {"method": "r²SCAN", "program": "our DFT code", "energy_above_hull_meV_per_atom": 0, "magnetic_order": "none"}, "notes_on_the_results": {"notes": ["Within 1.5 eV of the Fermi level the density of states, per eV and atom and averaged over about 0.1 eV, is highest (1.00) at −1.10 eV. Within 1.5 eV of the Fermi level it is lowest (0.34) at +0.80 eV."]}, "run_times": {"this_property": ["Our DFT code, r²SCAN single point with density of states (18 atoms, 150 k-points, 891-point k-mesh for the density of states): 39 s on 16 vCPUs (AMD EPYC)."]}}